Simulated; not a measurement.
{"formula": "KAu(IO3)4", "space_group": "C2", "property": "electric field gradients and quadrupole couplings", "method": {"name": "r²SCAN", "program": "dft", "known_error": "These runs use's own PAW data, which differ from the ground state's."}, "notes": ["The gradients are for atoms at rest. Vzz is the tensor's principal value of largest size. A coupling is the size of eQVzz/h, for the isotope's tabulated quadrupole moment Q (Stone, IAEA, INDC(NDS)-0833, 2021). A site's number counts its element's sites in the structure's order.", "Spin–orbit coupling is left out, which can move the gradients at and beside Au and I. In our tests it moved some heavy elements' by next to nothing, and Bi's in Bi₂Se₃ by over half.", "The remaining notes are on the crystal's structure and ground state.", "In our tests on compounds of Rh, Ir, Pd, Pt or Au with oxygen or a halogen, the gap in r²SCAN was typically 30 to 50% narrower than HSE06's, which may itself be too wide."], "caution": "Some of these results are doubtful; see the notes after them.", "structure": {"cell": {"a": 13.477, "b": 5.485, "c": 8.373, "beta": 108.96}, "sites": [["K", "2a", 0, -0.008, 0], ["Au", "2b", 0, 0.8187, 0.5], ["I", "4c", 0.1533, 0.506, 0.3423], ["I", "4c", 0.1786, 0.5553, 0.8341], ["O", "4c", 0.0263, 0.4297, 0.1983], ["O", "4c", 0.1029, 0.8366, 0.7308], ["O", "4c", 0.1177, 0.82, 0.4043], ["O", "4c", 0.15, 0.3466, 0.5291], ["O", "4c", 0.1984, 0.1473, 0.1888], ["O", "4c", 0.1962, 0.6819, 0.0409]], "relaxed_in": "r²SCAN", "starting_structure": "a calculated one from the Materials Project"}, "values": {"sites": {"K": {"Vzz_1e21_V_per_m2": -1.45, "asymmetry": 0.65, "isotope": "39K", "quadrupole_coupling_size_MHz": 2.11, "highest_NQR_line_MHz": 1.13}, "Au": {"Vzz_1e21_V_per_m2": 13.8, "asymmetry": 0.19, "Vzz_axis": "along b", "isotope": "197Au", "quadrupole_coupling_size_MHz": 183, "highest_NQR_line_MHz": 92.1}, "I1": {"Vzz_1e21_V_per_m2": -58.1, "asymmetry": 0.43, "isotope": "127I", "quadrupole_coupling_size_MHz": 966, "highest_NQR_line_MHz": 280}, "I2": {"Vzz_1e21_V_per_m2": -55.6, "asymmetry": 0.26, "isotope": "127I", "quadrupole_coupling_size_MHz": 925, "highest_NQR_line_MHz": 274}, "O1": {"Vzz_1e21_V_per_m2": 15.2, "asymmetry": 0.12, "isotope": "17O", "quadrupole_coupling_size_MHz": 9.42, "highest_NQR_line_MHz": 2.82}, "O2": {"Vzz_1e21_V_per_m2": -15.0, "asymmetry": 0.81, "isotope": "17O", "quadrupole_coupling_size_MHz": 9.31, "highest_NQR_line_MHz": 2.54}, "O3": {"Vzz_1e21_V_per_m2": 13.6, "asymmetry": 0.91, "isotope": "17O", "quadrupole_coupling_size_MHz": 8.41, "highest_NQR_line_MHz": 2.26}, "O4": {"Vzz_1e21_V_per_m2": 14.4, "asymmetry": 0.25, "isotope": "17O", "quadrupole_coupling_size_MHz": 8.94, "highest_NQR_line_MHz": 2.65}, "O5": {"Vzz_1e21_V_per_m2": 14.8, "asymmetry": 0.25, "isotope": "17O", "quadrupole_coupling_size_MHz": 9.18, "highest_NQR_line_MHz": 2.72}, "O6": {"Vzz_1e21_V_per_m2": 14.0, "asymmetry": 0.12, "isotope": "17O", "quadrupole_coupling_size_MHz": 8.67, "highest_NQR_line_MHz": 2.59}}}, "ground_state": {"method": "r²SCAN", "program": "dft", "energy_above_hull_meV_per_atom": 0, "magnetic_order": "none"}, "notes_on_the_results": {"notes": ["By Löwdin's projections in the DFT code, Au's d orbitals hold 8.98 electrons, and dxy + dx²−y² − (dxz + dyz)/2 − dz² is −0.73, with z along the axis of Vzz. These counts move charge from anions to cations, so they compare only between sites with like neighbours, and to about 0.03 electron. A positive imbalance makes Vzz more positive, but uneven p orbitals, which aren't counted, often outweigh it.", "The gradient at Au is less sure than the known error says. Those of linear gold(I) were 11 to 38% too small, and those of square-planar gold(III) up to 1.9 mm/s off, most of all where the measured one is near zero.", "Where the asymmetry is near 1, Vzz's sign and axis say little."]}, "run_times": {"this_property": ["r²SCAN single point with electric field gradients (18 atoms, 135 k-points): 42 s on 4 vCPUs (Intel Xeon).", "r²SCAN single point (18 atoms, 135 k-points): 15 s on 16 vCPUs (AMD EPYC).", "Together these used 6.8 vCPU-minutes."]}}